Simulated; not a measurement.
{"formula": "CuSbF6", "space_group": "P-31c", "property": "magnetic ground state among collinear orders", "method": {"name": "r²SCAN", "program": "dft", "known_error": "On oxides and halides that come out as metals without a U in our tests, it told rightly whether a magnet has a net moment or is an antiferromagnet in 25 of 44, and gave moments to 32 of 38 that have no magnetic order. Its competing phases and elements may have used any of our builds. Put on one zero, their energies agreed within 0.13 meV per atom in nine of ten, but about one magnetic run in fifty ended in another state."}, "notes": ["The values leave out spin–orbit coupling.", "r²SCAN puts Cu's and Ag's filled d levels too high, so such a compound's gap is typically 1 to 2 eV too narrow, and can close."], "structure": {"cell": {"a": 5.157, "c": 9.758}, "sites": [["Cu", "2c", "1/3", "2/3", 0.25], ["Sb", "2b", 0, 0, 0], ["F", "12i", 0.0345, 0.3204, 0.1158]], "relaxed_in": "r²SCAN", "starting_structure": "a calculated one from the Alexandria database"}, "values": {"magnetic_order": "none", "kind_of_order_is_decided_in_this_method": true, "net_moment_μB_per_formula_unit": 0.0}, "ground_state": {"method": "r²SCAN", "program": "dft", "energy_above_hull_meV_per_atom": 62}, "notes_on_the_results": {"notes": ["No lower state came from starting with parallel spins.", "Spin–orbit coupling takes the ground state's density of states at the Fermi level from 0.12 to 0.00 per eV per atom."]}}